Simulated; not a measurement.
{"formula": "LiCa3Sb2H", "space_group": "Pnma", "property": "Mössbauer parameters", "of": {"nucleus": "121Sb"}, "method": {"name": "r²SCAN", "program": "dft", "known_error": "In our tests its isomer shifts missed 16 measured ones by 0.5 mm/s on average, and its quadrupole couplings missed 83 measured ones of various elements, three of them Sb's, by 10% in the median."}, "notes": ["The parameters are for atoms at rest. Velocities are for the γ ray of 37.13 keV. The coupling is eQVzz, for the ground level's tabulated quadrupole moment Q of −543 mb (Stone, IAEA, INDC(NDS)-0833, 2021). A site's number counts its element's sites in the structure's order.", "The isomer shift is against InSb, from the density at the nucleus by a straight line that is fitted to the measured shifts of 16 sites. In our tests that line put InSb itself at +0.47 mm/s, and not at zero. How well it ranks similar crystals hasn't been tested.", "Spin–orbit coupling is left out, which can move the gradients at and beside Sb. In our tests it moved some heavy elements' by next to nothing, and Bi's in Bi₂Se₃ by over half.", "The remaining notes are on the crystal's structure and ground state.", "The gap in r²SCAN is typically 20 to 30% too narrow, by our tests."], "values": {"sites": {"Sb1": {"isomer_shift_mm_per_s": 1.7, "quadrupole_coupling_mm_per_s": -1.72, "Vzz_1e21_V_per_m2": 3.92, "asymmetry": 0.4, "Vzz_axis": "at 86° to its shortest bond (to Li)"}, "Sb2": {"isomer_shift_mm_per_s": 1.86, "quadrupole_coupling_mm_per_s": -0.88, "Vzz_1e21_V_per_m2": 2.0, "asymmetry": 0.43, "Vzz_axis": "at 71° to its shortest bond (to Li)"}}, "mean_isomer_shift_mm_per_s": 1.78}, "structure": {"cell": {"a": 12.07, "b": 4.535, "c": 12.326}, "sites": [["Li", "4c", 0.1322, 0.25, 0.1384], ["Ca", "4c", 0.0597, 0.25, 0.3758], ["Ca", "4c", 0.2186, 0.25, 0.7112], ["Ca", "4c", 0.361, 0.25, 0.4369], ["Sb", "4c", 0.3162, 0.25, 0.0126], ["Sb", "4c", 0.4848, 0.25, 0.6767], ["H", "4c", 0.2327, 0.25, 0.2805]], "relaxed_in": "r²SCAN", "starting_structure": "a guess, made by putting other elements into another crystal's structure, and relaxing or resizing it with learned potentials"}, "ground_state": {"method": "r²SCAN", "program": "dft", "energy_above_hull_meV_per_atom": 4, "magnetic_order": "none"}, "notes_on_the_results": {"notes": ["By Löwdin's projections, Sb1's valence shell holds 1.57 s and 4.36 p electrons, of which the p orbital along the axis of Vzz holds 1.44 electrons, and the two across it 1.46 each on average; Sb2's valence shell holds 1.56 s and 4.44 p electrons, of which the p orbital along the axis of Vzz holds 1.48 electrons, and the two across it 1.48 each on average. These counts move charge from anions to cations, so they compare only between sites with like neighbours, and to about 0.03 electron. In our tests an imbalance of under 0.2 electron followed the gradient poorly. In a few test crystals an s electron was worth about −19 mm/s of shift, and a p electron +1."]}, "run_times": {"this_property": ["r²SCAN single point with electric field gradients (28 atoms, 72 k-points): 25 s on 16 vCPUs (Intel Xeon).", "r²SCAN single point (28 atoms, 72 k-points): 31 s on 16 vCPUs (Intel Xeon).", "Together these used 15 vCPU-minutes."]}}